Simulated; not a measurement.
{"formula": "NaLiSnF6", "space_group": "P-31c", "property": "Mössbauer parameters", "of": {"nucleus": "119Sn"}, "method": {"name": "r²SCAN", "program": "dft", "known_error": "In our tests its isomer shifts missed 27 measured ones by 0.12 mm/s on average, and its splittings were typically a quarter off, and too large for tin(II)."}, "notes": ["The parameters are for atoms at rest. Velocities are for the γ ray of 23.87 keV. The splitting has the sign of eQVzz, for the excited level's tabulated quadrupole moment Q of −132 mb (Stone, IAEA, INDC(NDS)-0833, 2021).", "The isomer shift is against CaSnO₃ or SnO₂, from the density at the nucleus by a straight line that is fitted to the measured shifts of 27 sites. How well it ranks similar crystals hasn't been tested.", "Spin–orbit coupling is left out, which can move the gradients at and beside Sn. In our tests it moved some heavy elements' by next to nothing, and Bi's in Bi₂Se₃ by over half.", "The remaining notes are on the crystal's structure and ground state.", "The gap of a halide in r²SCAN is typically 25 to 35% too narrow, by our tests."], "structure": {"cell": {"a": 5.239, "c": 9.75}, "sites": [["Na", "2b", 0, 0, 0], ["Li", "2c", "1/3", "2/3", 0.25], ["Sn", "2d", "2/3", "1/3", 0.25], ["F", "12i", 0.0078, 0.362, 0.6392]], "relaxed_in": "r²SCAN", "starting_structure": "a calculated one from the Alexandria database"}, "values": {"sites": {"Sn": {"isomer_shift_mm_per_s": -0.26, "quadrupole_splitting_mm_per_s": -0.31, "Vzz_1e21_V_per_m2": 3.77, "asymmetry": 0, "Vzz_axis": "along c"}}}, "ground_state": {"method": "r²SCAN", "program": "dft", "energy_above_hull_meV_per_atom": 17, "magnetic_order": "none"}, "notes_on_the_results": {"notes": ["By Löwdin's projections, Sn's valence shell holds 0.71 s and 1.23 p electrons, of which the p orbital along the axis of Vzz holds 0.39 electrons, and the two across it 0.42 each on average. These counts move charge from anions to cations, so they compare only between sites with like neighbours, and to about 0.03 electron. In our tests an imbalance of under 0.2 electron followed the gradient poorly. In a few test crystals an s electron was worth about +3.6 mm/s of shift, and a p electron −0.4."]}, "run_times": {"this_property": ["r²SCAN single point with electric field gradients (18 atoms, 196 k-points): 13 s on 4 vCPUs (Intel Xeon).", "r²SCAN single point (18 atoms, 196 k-points): 16 s on 4 vCPUs (Intel Xeon).", "Together these used 1.9 vCPU-minutes."]}}